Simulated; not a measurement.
{"formula": "LiScTeSe", "space_group": "P3m1", "property": "band gap", "method": {"name": "HSE06, without phonons or spin–orbit coupling, but for the values that name the coupling", "program": "dft", "known_error": "In our tests on 150 semiconductors to which it gave 1 to 4 eV, HSE06 missed the measured gap by 0.3 eV on average, and was up to about 1 eV too narrow in ionic ones."}, "notes": ["The change that spin–orbit coupling makes to the gap is from HSE06 made self-consistent with it.", "In our tests on 16 gaps under 4 eV, HSE06 with the coupling was 0.2 eV narrower than measured on average, and it can be 1 eV narrower in an ionic crystal."], "values": {"band_gap_eV": 1.82, "gap_type": "indirect", "valence_top_at": "Γ", "conduction_bottom_at": "L", "least_direct_gap_eV": 2.36, "least_direct_gap_at": "Γ", "band_gap_with_spin_orbit_eV": 1.53, "least_direct_gap_with_spin_orbit_eV": 2.06}, "structure": {"cell": {"a": 4.064, "c": 7.052}, "sites": [["Li", "1a", 0, 0, 0], ["Sc", "1b", "1/3", "2/3", 0.4614], ["Te", "1c", "2/3", "1/3", 0.2041], ["Se", "1a", 0, 0, 0.648]], "relaxed_in": "r²SCAN+rVV10", "starting_structure": "a calculated one, made by putting other elements into a structure from the Materials Project or the Crystallography Open Database and relaxing it with the learned potential PET-OMat"}, "ground_state": {"method": "r²SCAN+rVV10", "program": "dft", "energy_above_hull_meV_per_atom": 63, "band_gap_eV": 1.3, "band_gap_with_spin_orbit_eV": 1.03, "magnetic_order": "none"}, "run_times": {"this_property": ["HSE06 single point with band energies, 2 runs (4 atoms): 6 s (48 k-points, bands at 1 k-point) and 23 s (196 k-points, bands at 2 k-points) on 16 vCPUs (Intel Xeon).", "HSE06+SOC single point with band energies (4 atoms, 48 k-points, bands at 1 k-point): 27 s on 16 vCPUs (AMD EPYC).", "Together these used 15 vCPU-minutes."]}}